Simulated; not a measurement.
{"formula": "CaHfSi2O7", "space_group": "C2", "property": "orbital make-up of the electronic states", "method": {"name": "r²SCAN, with Löwdin's projections of the states", "program": "our DFT code", "known_error": "In our tests on 61 crystals, our DFT code and VASP agreed within 0.05 eV on a centre and 1 point on a share nine times in ten, but another choice of orbitals often changes a share by 10 to 60% of itself, and typically moves a centre by 0.1 eV, or by 0.3 for an early metal's d and 0.7 for a metal's p."}, "notes": ["Our DFT code projects the states on free atoms' orbitals, made orthogonal by Löwdin's method, and our own script averages over energy, so counts and shares are approximate.", "A shell's centre is the mean energy of the middle 80% of its filled states, over all its element's atoms, and its marks are the means around their 10% and 90% points. Its count includes its share of the bonds, so a formally empty shell has one too.", "What a shell has below the lowest energy that is counted, as in the 2s bands of N, O and F, is left out, so its count can be short.", "Energies are from the valence-band top, and states are counted down to −12 eV. A shell may have gaps between its marks, so its centre is a mean and needn't be a level. Weight in a distant band can pull a mark far out, and the centre too.", "The shares of the highest filled and the lowest empty state are means over any states that are degenerate with them. Those within 0.3 eV can differ, since a flatter band nearby can outweigh that state.", "The rest of the states lies in shells that aren't named, such as most elements' outer s, or in no orbital, as between the atoms. At the lowest empty state it is so large that the named shells are a poor description. Most metals' empty p shells aren't projected on, so their neighbours' counts and shares take in part of that weight.", "The empty d shell of Ca is projected on for the shares, and not for the counts.", "The d shell of Ca is wide enough to take in part of the neighbours' states, so its weight in the filled states can be too high.", "These states are calculated without spin–orbit coupling, which would split Hf 5d.", "The remaining notes are on the crystal's structure and ground state.", "The gap in r²SCAN is typically 20 to 30% too narrow, by our tests."], "structure": {"cell": {"a": 6.847, "b": 8.626, "c": 4.679, "beta": 101.55}, "sites": [["Ca", "2a", 0, 0, 0], ["Hf", "2a", 0, 0.6081, 0], ["Si", "4c", 0.2127, 0.2841, 0.4188], ["O", "2b", 0, 0.2288, 0.5], ["O", "4c", 0.1249, 0.7915, 0.2793], ["O", "4c", 0.1874, 0.4464, 0.2377], ["O", "4c", 0.2336, 0.6452, 0.7883]], "relaxed_in": "r²SCAN", "starting_structure": "a calculated one from the Open Quantum Materials Database"}, "values": {"filled_shells": {"Hf 5d": {"electrons_per_atom": 1.7, "centre_eV": -3.25, "lower_mark_eV": -5.2, "upper_mark_eV": -1.1}, "Si 3p": {"electrons_per_atom": 0.9, "centre_eV": -3.99, "lower_mark_eV": -5.9, "upper_mark_eV": -2.0}, "O 2p": {"electrons_per_atom": 5.1, "centre_eV": -2.3, "lower_mark_eV": -5.2, "upper_mark_eV": -0.4}}, "shares_within_0.3_eV_of_the_valence_band_top_percent": {"O 2p": 97, "Ca 3d": 1, "Hf 5d": 1, "the rest": 1}, "shares_within_0.3_eV_of_the_conduction_band_bottom_percent": {"Hf 5d": 56, "O 2p": 9, "Ca 3d": 7, "Si 3p": 4, "the rest": 25}, "shares_of_the_highest_filled_state_percent": {"O 2p": 98, "the rest": 1}, "shares_of_the_lowest_empty_state_percent": {"Hf 5d": 23, "Si 3p": 4, "O 2p": 4, "Ca 3d": 1, "the rest": 67}}, "ground_state": {"method": "r²SCAN", "program": "our DFT code", "energy_above_hull_meV_per_atom": 1, "magnetic_order": "none"}, "run_times": {"this_property": ["Our DFT code, r²SCAN single point with density of states, 2 runs (11 atoms, 150 k-points, 1,452-point k-mesh for the density of states): 29 to 30 s each on 16 vCPUs (AMD EPYC).", "Of these, the runs added for the analysis of the shells (methods run: r²SCAN) used 8.0 vCPU-minutes.", "Of these, the runs added for the analysis of the band edges (methods run: r²SCAN) used 7.7 vCPU-minutes.", "A calculation may also rest on runs that weren't added for it."]}}